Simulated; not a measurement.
{"defect": "C in place of O", "place": "9.2 Å from the electrode's outer plane at interface 1, in the amorphous SiO₂", "stack": "amorphous SiO₂ between Ru(0001) electrodes with 1.1 more O per nm²", "series": ["C in place of O, in a stack of amorphous SiO₂ between Ru(0001) electrodes with 1.1 more O per nm², by its depth", "Impurities in place of O in the middle of the oxide, in a stack of amorphous SiO₂ between Ru(0001) electrodes with 1.1 more O per nm², by the element", "C in place of O in the middle of the oxide, for amorphous SiO₂ between electrodes, by the electrode"], "model": "The clean cell has 185 atoms and an area of 95 Å², with sides of 9.8 and 9.8 Å. It repeats the electrode and the oxide with no vacuum, so it's a shorted capacitor with two interfaces, whose outer planes of metal are 21.1 Å apart. The electrode is 5 atomic planes of hcp Ru(0001). It has r²SCAN's lattice. The oxide has 1 O atom beyond its formula for each interface. The learned potential PET-MAD melted the oxide and cooled it over 19 ps to its bulk's density, with springs that kept the electrode whole, the silica fully bonded and the layers from mixing. r²SCAN took the lowest of 2 such stacks, tried 14 local disturbances on it (none of the last round lowered it by over 0.06 eV), and relaxed its atoms and period. A later switch of two bonds lowered it by 0.7 eV, and is included. It is one model, and a real interface has many structures. A barrier comes from a straight line through the oxide's inner potentials, extended towards the metal, though in a glass they can bend. ", "method": "Plane-wave PAW DFT, with waves that fade out about a cutoff of 510 eV and end at 561, a shifted 2×2×1 k-mesh and 0.2 eV of Gaussian smearing, extrapolated to none. The meta-GGA r²SCAN and the screened hybrid HSE06 each relaxed all the atoms, and the meta-GGA LAK is a single point on r²SCAN's structures. Each functional's last run had a search for lower electronic states, and a free spin unless a note says otherwise. A hybrid gives the oxide the widest gap of these, and is the least suited to the metal. The learned potential PET-MAD relaxed 33 starts at this site. r²SCAN relaxed 3 of the resulting forms, and then the lowest with its ions moved as for a higher and a lower charge. HSE06 began from r²SCAN's lowest, from any near rival of another charge, and with those moves if a level lay near the Fermi level. Before r²SCAN's lowest form was chosen, another learned potential relaxed 64 distortions of the best so far, and r²SCAN relaxed 2 of the new forms that it gave. The lattice is the clean stack's. Every formation energy includes r²SCAN's step to a 4×4×1 mesh, which is −0.00 eV. The oxide's band edges are its bulk's in the same functional, lined up by the potential at its inner atoms. A glass's lie in the tails of its bands. The cell is neutral, so any charge on the defect comes from the electrodes, whose Fermi level sets it. Every value is for this cell's 10.5 × 10¹³ defects per cm², with no correction to a lone defect. Inside the oxide that density favours smaller charges, lowers a positive defect's levels and raises a negative one's. No value has vibrations or temperature.", "known_errors": "Against 10 measured barriers for electrons, in stacks with stoichiometric interfaces, HSE06 was 1.34 eV off on average (42% of their size), mostly too low. That failed our check, as it did no better between like cases than predicting no change. Against 8 measured barriers for electrons, in stacks with oxidised interfaces, HSE06 was 0.80 eV off on average (25% of their size), mostly too low. That failed our check, as it did no better between like cases than predicting no change. A defect's shift of the barrier had the measured sign in 9 of 9 cases in HSE06, as a median over sites, though 7 of those medians were under 0.1 eV. No formation energy or size of a shift was checked. Where this model's barriers differ from a real gate's, a defect inside the oxide can take another charge there, and its energy differs by about its charge times that. In r²SCAN, doubling the cell's area (at one k-point) lowered the formation energies of charged defects inside the oxide by 0.07 to 0.21 eV in HfO₂ (four cases, averaging 3.5% of their mean size) and by 0.4 to 0.5 eV in SiO₂ (three, 23%). It moved two in amorphous Al₂O₃ by −0.1 and +0.7 eV, the second of which had rebuilt the small cell's glass, and two at an interface by up to 0.06 eV. A harder search, from other random starts, agreed within 0.02 eV in 22 of 23 sampled cases, and lowered one O vacancy in a glass by 1.4 eV (23%). Both used only PET-MAD. Further starts from another learned potential lowered 5 of 50 cases by over 0.1 eV, by a median of 0.4 eV (19%) and up to 4.8, and the method says whether this case had those. No search annealed, so a lower form can still be missed, above all in a glass.", "notes": ["In HSE06 and r²SCAN the bonding also changed over 5 Å from the defect (Ru75–O181), which is particular to this model, and the bands' shifts include that dipole. Atoms there moved by up to 0.9 Å, so in another cell the energy could differ by half an eV or more.", "With a free spin HSE06 makes a false magnet of this electrode (0.32 μB on its average atom), which its values here include.", "In HSE06 the spins of far atoms differ from the clean stack's, which adds noise to that energy."], "conventions": "A formation energy exchanges atoms with graphite and O₂ molecules. A solid element has its r²SCAN structure and no spin. Edges and peaks count from the Fermi level, and the near atoms' places from the defect, with z rising through the oxide from interface 1 to 2. The barrier runs from the Fermi level to the oxide's conduction edge, and HSE06's is for its own relaxed stack. The bands' shift fades towards a far electrode because the two are shorted. A peak is one in the density of Kohn–Sham states on the oxide's atoms near the defect, between −5 and +2.8 eV, and isn't a charge transition level. An orbital of both spins that lay wholly on those atoms would count as two states. The defect's charge state counts from the clean site, and is inferred from the count of electrons, the spin and the electrode's gain of Bader electrons, where those agree. Other charge states are given if they were found within 0.7 eV in r²SCAN, or 0.35 in HSE06. The electrode's gain is a tenth to four fifths of the charge, since the oxide's polarisation offsets part of it, and its outer layer can take part.", "the_site_in_the_clean_stack_in_r²SCAN": [{"atom": "O87", "bonds_angstrom": ["Si 1.61", "Si 1.63"], "bader_charge": -1.68}], "formation_energy_eV": {"HSE06": 7.43, "LAK": 7.68, "r²SCAN": 7.7}, "inferred_charge_state": {"HSE06": "0", "LAK": "0", "r²SCAN": "0"}, "electron_barrier_of_the_clean_interface_eV": {"HSE06": 3.37, "LAK": 2.76, "r²SCAN": 3.07}, "agreement_of_the_functionals": {"formation_energy": "the same sign in all, with a spread of 0.27 eV, or 4% of its mean size"}, "relaxed_structure": {"HSE06": {"bonds_angstrom": {"C186": {"O132": 1.49, "Si128": 1.96, "Si152": 1.96, "Si117": 2.02}}, "new_bonds_between_host_atoms_angstrom": {"Ru75–O181": 2.41}, "broken_bonds_angstrom": {"Si117–O132": 2.67}, "largest_move_of_a_host_atom_angstrom": {"within 5 Å": 1.65, "beyond": 0.85}, "near_atoms_angstrom": {"C186": [0.0, 0.0, 0.0], "O132": [0.3, 0.2, -1.44], "Si128": [-0.76, -1.76, 0.37], "Si152": [-1.5, 1.25, 0.17], "Si117": [1.81, 0.52, 0.73], "O177": [-0.82, 2.58, 0.83], "Si116": [1.19, 1.29, -2.27], "O143": [2.85, 0.17, -0.47], "O154": [-2.22, 1.33, -1.31], "O170": [1.71, 2.1, 1.09], "O159": [-0.6, -2.72, -0.91], "O93": [-2.36, -1.67, 0.68], "O98": [-0.13, -2.48, 1.68], "O99": [-2.78, 1.01, 1.13], "O147": [2.57, -0.15, 2.0], "Si130": [0.49, 2.97, 1.71], "O169": [1.93, 2.51, -1.42]}}, "r²SCAN": {"bonds_angstrom": {"C186": {"O132": 1.51, "Si128": 1.95, "Si152": 1.97, "Si117": 2.02}}, "new_bonds_between_host_atoms_angstrom": {"Ru75–O181": 2.45}, "broken_bonds_angstrom": {"Si117–O132": 2.68}, "largest_move_of_a_host_atom_angstrom": {"within 5 Å": 1.65, "beyond": 0.85}}}, "other_minima_without_the_electronic_search": {"HSE06": [{"eV_higher": 0.8, "bonded_to": "two Si", "spin_in_the_oxide_muB": 2.0}], "r²SCAN": [{"eV_higher": 0.48, "bonded_to": "two Si", "spin_in_the_oxide_muB": 2.0}, {"eV_higher": 0.64, "bonded_to": "three Si and one O"}]}, "electrons": {"HSE06": {"oxide_edges_nearest_the_defect_in_the_clean_stack_eV": {"valence": -4.15, "conduction": 3.33}, "those_edges_as_the_layer_of_defects_shifts_them_eV": {"valence": -4.2, "conduction": 3.27}, "peaks_that_it_adds_in_that_gap": [{"eV": -3.72, "state": "filled", "states_on_the_near_atoms": 3.0, "mostly_on": ["O169", "O170", "O132", "C186"]}, {"eV": -3.15, "state": "filled", "states_on_the_near_atoms": 1.8, "mostly_on": ["O132", "C186"]}], "bader_electrons_gained_by_the_electrode": -0.01, "bader_charges": {"C186": -1.51, "O132": -1.38, "Si128": 3.21, "Si152": 3.2, "Si117": 3.18}, "their_changes_from_the_clean_stack": {"O132": 0.29, "Si128": -0.14, "Si152": -0.15, "Si117": -0.14}, "spin_on_the_near_atoms_muB": 0.0, "shift_of_the_oxide's_bands_eV_by_distance_from_that_interface": {"5 Å": -0.1, "8 Å": 0.0, "12 Å": -0.09, "15 Å": -0.04, "17 Å": -0.02}}, "LAK": {"oxide_edges_nearest_the_defect_in_the_clean_stack_eV": {"valence": -3.48, "conduction": 2.74}, "those_edges_as_the_layer_of_defects_shifts_them_eV": {"valence": -3.53, "conduction": 2.69}, "peaks_that_it_adds_in_that_gap": [{"eV": -3.14, "state": "filled", "states_on_the_near_atoms": 2.2, "mostly_on": ["O132", "C186", "O170"]}, {"eV": -2.67, "state": "filled", "states_on_the_near_atoms": 1.8, "mostly_on": ["O132", "C186"]}], "bader_electrons_gained_by_the_electrode": -0.03, "bader_charges": {"C186": -1.62, "O132": -1.38, "Si128": 3.28, "Si152": 3.26, "Si117": 3.24}, "their_changes_from_the_clean_stack": {"O132": 0.31, "Si128": -0.12, "Si152": -0.13, "Si117": -0.13}, "spin_on_the_near_atoms_muB": 0.0, "shift_of_the_oxide's_bands_eV_by_distance_from_that_interface": {"5 Å": -0.12, "8 Å": 0.0, "12 Å": -0.09, "15 Å": -0.05, "17 Å": -0.02}}, "r²SCAN": {"oxide_edges_nearest_the_defect_in_the_clean_stack_eV": {"valence": -3.33, "conduction": 3.03}, "those_edges_as_the_layer_of_defects_shifts_them_eV": {"valence": -3.38, "conduction": 2.98}, "peaks_that_it_adds_in_that_gap": [{"eV": -2.99, "state": "filled", "states_on_the_near_atoms": 2.1, "mostly_on": ["O132", "C186", "O170"]}, {"eV": -2.5, "state": "filled", "states_on_the_near_atoms": 1.8, "mostly_on": ["O132", "C186"]}], "bader_electrons_gained_by_the_electrode": -0.03, "bader_charges": {"C186": -1.57, "O132": -1.36, "Si128": 3.24, "Si152": 3.22, "Si117": 3.2}, "their_changes_from_the_clean_stack": {"O132": 0.32, "Si128": -0.13, "Si152": -0.15, "Si117": -0.14}, "spin_on_the_near_atoms_muB": 0.0, "shift_of_the_oxide's_bands_eV_by_distance_from_that_interface": {"5 Å": -0.11, "8 Å": 0.0, "12 Å": -0.08, "15 Å": -0.04, "17 Å": -0.02}}}, "run_times": ["search of the defect's forms with the learned potential PET-MAD (185 atoms): 351 s on 16 vCPUs (AMD EPYC).", "relaxation with r²SCAN, 8 runs (185 atoms): 163 to 3,187 s each on 16 vCPUs (AMD EPYC, AMD EPYC 9755, Intel Xeon, Intel Xeon 6975P-C).", "single point with r²SCAN, 2 runs (185 atoms): 195 to 492 s each on 16 vCPUs (AMD EPYC).", "relaxations with a learned potential, and not DFT (185 atoms): 11 s on one shared H100.", "single point with r²SCAN, 3 runs (185 atoms): 12 to 29 s each on one H100.", "relaxation with r²SCAN (185 atoms): 19 s on one H100.", "single point with HSE06 (185 atoms): 1,002 s on one H200.", "relaxation with HSE06, 4 runs (185 atoms): 70 to 302 s each on one H100.", "single point with HSE06, 2 runs (185 atoms): 198 to 278 s each on one H100.", "single point with LAK (185 atoms): 747 s on 16 vCPUs (AMD EPYC).", "single point with LAK, 2 runs (185 atoms): 28 to 43 s each on one H100."]}